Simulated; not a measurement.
{"formula": "AgCd2GaSe4", "space_group": "Pm", "property": "orbital make-up of the electronic states", "method": {"name": "r²SCAN+rVV10, with Löwdin's projections of the states", "program": "our DFT code", "known_error": "In our tests on 61 crystals, our DFT code and VASP agreed within 0.05 eV on a centre and 1 point on a share nine times in ten, but another choice of orbitals often changes a share by 10 to 60% of itself, and typically moves a centre by 0.1 eV, or by 0.3 for an early metal's d and 0.7 for a metal's p."}, "notes": ["Our DFT code projects the states on free atoms' orbitals, made orthogonal by Löwdin's method, and our own script averages over energy, so counts and shares are approximate.", "A shell's centre is the mean energy of the middle 80% of its filled states, over all its element's atoms, and its marks are the means around their 10% and 90% points. Its count includes its share of the bonds, so a formally empty shell has one too.", "In our tests against measurement (in arXiv:1505.05245 and arXiv:2007.11150), r²SCAN put the d states of Zn and Cd 1.6 to 3.2 eV too high.", "Energies are from the Fermi level, and states are counted down to −12 eV, or −17 for Cd 4d, Ga 4s, Ga 4p and Se 4p. A shell may have gaps between its marks, so its centre is a mean and needn't be a level. Weight in a distant band can pull a mark far out, and the centre too.", "Densities of states are of both spins, and are converged to about 5%, except beside narrow peaks and in dips. Those at the Fermi level are averaged over about 0.1 eV, so beside a steep edge they take in its tail.", "The rest of the states lies in shells that aren't named, such as most elements' outer s, or in no orbital, as between the atoms. Most metals' empty p shells aren't projected on, so their neighbours' counts and shares take in part of that weight.", "These states are calculated without spin–orbit coupling, which would split Se 4p.", "The remaining notes are on the crystal's structure and ground state.", "r²SCAN+rVV10 puts Cu's and Ag's filled d levels too high, so such a compound's gap is typically 0.6 to 1.1 eV too narrow, and can close."], "caution": "The crystal's structure or ground state is in some doubt; see the notes after the results.", "structure": {"cell": {"a": 6.955, "b": 4.15, "c": 7.418, "beta": 90.74}, "sites": [["Ag", "1a", 0, 0, 0], ["Cd", "1b", 0.0236, 0.5, 0.4978], ["Cd", "1b", 0.4805, 0.5, 0.8529], ["Ga", "1a", 0.4998, 0, 0.3322], ["Se", "1a", 0.1573, 0, 0.3217], ["Se", "1a", 0.6291, 0, 0.0341], ["Se", "1b", 0.1146, 0.5, 0.8296], ["Se", "1b", 0.6249, 0.5, 0.4947]], "relaxed_in": "r²SCAN+rVV10", "starting_structure": "a calculated one from the Materials Project"}, "values": {"filled_shells": {"Ag 4d": {"electrons_per_atom": 9.8, "centre_eV": -3.67, "lower_mark_eV": -4.8, "upper_mark_eV": -1.6}, "Cd 4d": {"electrons_per_atom": 10.0, "centre_eV": -9.07, "lower_mark_eV": -9.2, "upper_mark_eV": -8.8}, "Ga 4s": {"electrons_per_atom": 1.1, "centre_eV": -8.32, "lower_mark_eV": -14.5, "upper_mark_eV": -5.8}, "Ga 4p": {"electrons_per_atom": 1.7, "centre_eV": null, "lower_mark_eV": null, "upper_mark_eV": -3.1}, "Se 4p": {"electrons_per_atom": 4.9, "centre_eV": -3.44, "lower_mark_eV": -6.0, "upper_mark_eV": -1.4}}, "states_at_the_fermi_level_per_eV_per_atom": 0.056, "mean_states_per_eV_per_atom_in_ranges_from_the_fermi_level": {"−1.5 to 0 eV": 0.27, "−0.3 to 0 eV": 0.13, "0 to 0.3 eV": 0.033, "0 to 1.5 eV": 0.12}, "shares_at_the_fermi_level_percent": {"Se 4p": 67, "Ag 4d": 19, "Ga 4s": 4, "Ga 4p": 2, "Cd 4d": 1, "the rest": 7}, "states_at_the_fermi_level_per_eV_per_atom_of_its_element": {"Ag 4d": 0.083, "Cd 4d": 0.002, "Ga 4s": 0.019, "Ga 4p": 0.01, "Se 4p": 0.075}}, "ground_state": {"method": "r²SCAN+rVV10", "program": "our DFT code", "energy_above_hull_meV_per_atom": 80, "magnetic_order": "none"}, "notes_on_the_results": {"notes": ["Part of Ga 4p lies far down, among the s bands, which pull its lower mark down to −14.0 eV, and can pull its centre too, which comes out at −6.91 eV, so neither is given as a value.", "Within 1.5 eV of the Fermi level the density of states, per eV and atom and averaged over about 0.1 eV, is highest (0.64) at the lower end of that range. Within 1.5 eV of the Fermi level it is lowest (0.029) at +0.10 eV.", "The remaining notes are on the crystal's structure and ground state.", "Another structure of this formula, one from Alexandria in space group I-42m, lies 78 meV per atom below the crystal."]}, "run_times": {"this_property": ["Our DFT code, r²SCAN+rVV10 single point with density of states (8 atoms, 225 k-points, 1,440-point k-mesh for the density of states): 60 s on 16 vCPUs (AMD EPYC)."]}}